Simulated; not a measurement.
{"material": "amorphous Ge₃₅Sn₁₂S₅₃", "family": "infrared chalcogenide glasses", "design": {"base": "S", "second": "Ge", "second_percent": 35, "third": "Sn", "third_percent": 12, "fourth": null, "fourth_percent": 0}, "nominal_atomic_percent": {"Ge": 35.0, "S": 53.0, "Sn": 12.0}, "method": "One cell of this glass, which learned potentials quenched from the melt and DFT then relaxed. One cell's values scatter about the glass's. The melts were cooled under a load, which was chosen to bring six trial glasses near their measured densities. So fast a quench leaves more disorder than a real glass has, and the composition may really crystallise or unmix. VASP then calculated the cells in r²SCAN+rVV10 at one k-point, without spin. A cell counts as relaxed if no force is over 0.15 eV/Å. A learned potential proposes how the ions follow a strain or a field, and directions in which it slides are pinned. That can leave one cell's modulus a fifth too high. The moduli are Voigt's averages, an upper bound. Neighbours are counted within 0.4 Å of the sum of their covalent radii but not across four-membered rings, and their means are over the atoms. The mean bond length averages each kind of bond's median. The formation energy is from the elements' crystals and molecules, whose runs had their own cutoff and k-meshes, with no correction. The electrons' responses are plain r²SCAN's. The spectrum is of independent electrons on a finer mesh, with the empty bands raised by HSE06's shift. Tauc's line is fitted where α is 100,000 to 400,000 per cm. The index is at 1550 nm, from that spectrum alone. The index leaves out the defects' absorption, below the Tauc gap or under 0.25 eV in r²SCAN. A nearly gapless cell's index can be a fifth from the others'.", "check_against_measurements": {"summary": "Against measurements on chalcogenide films and glasses, this method's mean error, and its root-mean-square error in a change, were: density 3% low and 4% (32 cases, and 1 with no value); Young's modulus 14% low and 20% (32 cases); index 7% high and 11% (18 cases); dielectric constant κ 4% high and 24% (8 cases, and 2 with no value); Tauc gap 22% low and 29% (27 cases). Over amorphous materials of all sorts, they were 1% high and 2% for 50 bond lengths, and 1% high and 13% for 53 coordination numbers. Between like materials the Tauc gap did no better than predicting no change. There were too few cases to judge dielectric constant κ. No formation energy or thermal conductivity was compared.", "properties": {"density": {"bar": "met", "least_change_taken_as_resolved": "10%"}, "Young's modulus": {"bar": "missed, with an error in a change of 20%, against a bar of 13% and 44% for predicting no change", "least_change_taken_as_resolved": "22%"}, "refractive index": {"bar": "missed, with an error in a change of 11%, against a bar of 3.5% and 22% for predicting no change", "least_change_taken_as_resolved": "13%"}, "mean bond length": {"bar": "missed, with an error in a change of 2.7% among films, against a bar of 2% and 22% for predicting no change", "least_change_taken_as_resolved": "4%"}, "mean coordination number": {"bar": "missed, with an error in a change of 13% (15% among films), against a bar of 10% and 69% for predicting no change", "least_change_taken_as_resolved": "17%"}}, "failed": {"Tauc gap, between like materials": "an error in a change of 29%, against a bar of 9% and 24% for predicting no change"}}, "atoms_in_the_cell": {"Ge": 35, "S": 53, "Sn": 12}, "density_g_per_cm3": 3.902, "youngs_modulus_gpa": 33.836, "mean_coordination": 2.8, "mean_bond_length_angstrom": 2.402, "formation_energy_ev_per_atom": -0.242, "bulk_modulus_gpa": 24.312, "shear_modulus_gpa": 13.342, "failures": [], "structure_from_the_learned_potential": {"cubic_cell_side_angstrom": 13.412, "positions_angstrom": {"Ge": [[6.51, 13.375, 10.373], [10.26, 8.431, 3.352], [5.173, 10.597, 5.883], [0.83, 8.989, 10.198], [3.56, 9.866, 7.642], [8.518, 2.135, 13.206], [3.325, 4.488, 1.446], [7.681, 7.956, 8.374], [0.181, 11.836, 7.718], [12.867, 10.527, 12.539], [7.203, 2.327, 2.814], [4.958, 13.15, 8.449], [10.21, 6.637, 9.924], [4.605, 4.948, 3.466], [10.239, 1.312, 6.787], [7.278, 9.755, 1.368], [10.889, 2.138, 2.611], [12.823, 12.922, 1.522], [9.783, 8.513, 12.496], [8.382, 1.344, 9.547], [3.673, 7.63, 8.898], [1.133, 2.903, 9.849], [11.469, 0.26, 11.471], [1.271, 2.161, 3.025], [0.192, 12.864, 10.083], [3.909, 2.654, 11.755], [7.262, 4.162, 0.903], [7.383, 11.975, 13.048], [2.967, 5.311, 7.865], [4.78, 12.415, 2.781], [7.162, 0.45, 4.781], [4.377, 7.775, 1.32], [11.719, 11.76, 5.149], [4.513, 1.494, 4.921], [3.852, 6.715, 4.974]], "S": [[10.599, 3.029, 0.618], [2.432, 4.351, 10.909], [13.101, 8.364, 12.184], [5.987, 3.536, 4.547], [7.464, 8.238, 12.954], [8.641, 5.708, 8.618], [11.059, 11.286, 11.627], [7.416, 11.291, 10.715], [3.605, 11.525, 9.185], [9.32, 2.858, 4.028], [9.183, 2.9, 10.984], [9.883, 6.354, 2.559], [9.514, 8.733, 9.997], [9.155, 13.371, 13.256], [11.628, 5.377, 5.558], [9.527, 8.431, 5.482], [1.959, 6.454, 6.059], [10.98, 13.303, 2.707], [12.477, 2.966, 10.649], [13.068, 10.731, 1.331], [4.97, 4.189, 13.31], [2.432, 6.477, 1.164], [9.507, 12.743, 5.61], [2.53, 2.789, 4.715], [2.003, 0.875, 9.998], [10.136, 5.971, 12.046], [13.13, 13.37, 6.146], [8.05, 2.175, 7.508], [9.592, 10.008, 1.957], [5.64, 7.134, 6.245], [4.497, 1.096, 2.118], [6.894, 12.059, 3.3], [3.825, 8.604, 3.637], [2.778, 8.005, 10.954], [6.006, 6.314, 2.335], [11.683, 10.606, 7.42], [1.473, 10.087, 6.662], [0.926, 3.664, 7.76], [4.06, 1.573, 7.383], [5.835, 7.574, 9.878], [10.18, 0.066, 8.928], [3.778, 11.154, 1.317], [1.649, 3.059, 0.993], [12.32, 6.294, 9.286], [3.682, 12.11, 4.81], [5.701, 3.017, 10.244], [12.689, 2.83, 3.795], [6.383, 12.206, 6.987], [13.208, 0.641, 13.143], [1.28, 11.241, 11.385], [1.287, 13.346, 2.738], [12.495, 8.467, 3.723], [5.757, 0.202, 12.473]], "Sn": [[6.568, 8.769, 4.329], [9.153, 11.287, 7.826], [12.485, 5.831, 3.097], [5.513, 3.765, 7.752], [12.152, 7.918, 6.319], [11.789, 3.936, 8.083], [2.903, 0.055, 0.225], [1.803, 10.476, 3.94], [5.399, 9.457, 11.683], [12.852, 5.307, 11.843], [7.367, 4.902, 11.291], [9.118, 5.571, 5.009]]}}, "structure_relaxed_by_dft": {"cubic_cell_side_angstrom": 13.409, "positions_angstrom": {"Ge": [[6.53, 13.404, 10.207], [10.216, 8.466, 3.46], [5.094, 10.548, 5.79], [0.939, 8.819, 10.447], [3.633, 9.757, 7.665], [8.449, 2.121, 13.136], [3.225, 4.572, 1.425], [7.827, 8.019, 8.356], [0.484, 11.647, 7.965], [12.942, 10.374, 12.765], [7.021, 2.226, 2.68], [4.861, 13.257, 8.356], [10.295, 6.525, 9.878], [4.588, 4.885, 3.415], [10.093, 1.406, 6.455], [7.31, 9.737, 1.339], [10.8, 2.179, 2.573], [12.805, 12.982, 1.594], [9.881, 8.435, 12.458], [8.405, 1.399, 9.355], [3.838, 7.49, 8.854], [1.019, 2.686, 9.789], [11.415, 0.078, 11.566], [1.156, 2.3, 3.011], [0.175, 12.684, 10.238], [3.855, 2.706, 11.741], [7.002, 4.259, 0.824], [7.424, 11.972, 12.937], [2.398, 5.419, 8.029], [4.723, 12.303, 2.719], [7.071, 0.21, 4.948], [4.458, 7.748, 1.238], [12.865, 12.549, 5.11], [4.222, 1.546, 4.934], [3.85, 6.728, 4.844]], "S": [[10.479, 3.137, 0.618], [2.257, 4.236, 10.838], [13.324, 8.216, 12.534], [5.904, 3.42, 4.483], [7.544, 8.319, 12.847], [8.704, 5.73, 8.499], [11.107, 11.087, 11.816], [7.476, 11.338, 10.59], [3.65, 11.483, 9.146], [9.213, 2.826, 4.023], [9.127, 2.907, 10.885], [10.118, 6.343, 2.69], [9.752, 8.694, 9.913], [9.198, 13.369, 13.214], [11.623, 5.5, 5.847], [9.301, 8.546, 5.517], [1.944, 6.508, 5.909], [10.881, 13.358, 2.631], [12.39, 2.766, 10.664], [13.077, 10.773, 1.545], [4.779, 4.398, 13.175], [2.383, 6.591, 1.22], [9.234, 12.821, 5.393], [2.396, 3.103, 4.641], [1.981, 0.709, 10.1], [10.09, 5.872, 12.011], [0.957, 13.37, 6.69], [8.01, 2.273, 7.349], [9.609, 9.98, 1.955], [5.7, 7.045, 6.073], [4.477, 1.021, 2.051], [6.856, 11.95, 3.248], [3.976, 8.575, 3.459], [3.009, 7.89, 10.992], [6.112, 6.163, 2.247], [11.846, 11.054, 6.971], [1.433, 9.754, 6.909], [0.704, 3.25, 7.662], [3.923, 1.733, 7.418], [6.021, 7.616, 9.866], [10.251, 0.21, 8.8], [3.869, 11.126, 1.087], [1.581, 3.126, 0.959], [12.436, 6.093, 9.386], [3.599, 11.948, 4.696], [5.587, 3.123, 10.175], [12.546, 2.959, 3.773], [6.289, 12.161, 6.941], [13.154, 0.647, 13.167], [1.329, 11.136, 11.589], [1.185, 0.07, 2.925], [12.411, 8.636, 4.072], [5.872, 0.283, 12.354]], "Sn": [[6.527, 8.76, 4.237], [9.351, 11.421, 7.659], [12.762, 5.944, 3.552], [5.091, 4.127, 7.819], [11.777, 8.221, 6.626], [11.665, 3.782, 8.114], [3.169, 0.014, 13.355], [1.26, 10.371, 4.338], [5.417, 9.497, 11.554], [12.785, 5.048, 11.916], [7.353, 4.932, 11.24], [9.155, 5.472, 5.061]]}}, "run_times": ["melt and quench on a learned NEP in LAMMPS, and an anneal on PET-MAD-S 1.6, 6 runs (100 atoms): 1,233 to 1,385 s each on 4 vCPUs (Intel Xeon).", "r²SCAN+rVV10 relaxation in VASP, 6 runs (100 atoms): 643 to 1,353 s each on 16 vCPUs (AMD EPYC).", "r²SCAN response to a field in VASP, 4 runs (100 atoms): 1,093 to 2,224 s each on 16 vCPUs (AMD EPYC, Intel Xeon).", "r²SCAN+rVV10 force constants in VASP, 4 runs (100 atoms): 337 to 765 s each on 16 vCPUs (AMD EPYC, Intel Xeon).", "r²SCAN+rVV10 elastic constants in VASP, 6 runs (100 atoms): 909 to 1,121 s each on 16 vCPUs (AMD EPYC, Intel Xeon).", "HSE06 levels in VASP, 4 runs (100 atoms): 138 to 397 s each on 16 vCPUs (AMD EPYC).", "r²SCAN optical spectrum in VASP, 4 runs (100 atoms): 415 to 881 s each on 16 vCPUs (AMD EPYC, Intel Xeon)."]}